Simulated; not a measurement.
{"formula": "Pd5Ag2Sb", "space_group": "I4/mmm", "property": "Bader charges", "method": {"name": "r²SCAN, with Bader's analysis of the density", "program": "our DFT code", "known_error": "In our tests on over 100 crystals, our DFT code's and VASP's mean charges of an element differed by 0.01 e in the median, and by about 0.3 e at most, in perchlorates, where our DFT code's match a calculation with all the electrons."}, "notes": ["A Bader charge is not an oxidation state: in a salt it's usually smaller, and in an alloy it also counts how the atoms share the space.", "Our own script averages the atoms' charges, and gives any maximum of the density on a bond between two like atoms of a non-metal or metalloid to those atoms.", "Electrons between the atoms, as in an electride, count as an atom's unless the density has a maximum there.", "The values leave out spin–orbit coupling."], "values": {"mean_charges_e": {"Pd": -0.18, "Ag": 0.09, "Sb": 0.7}, "mean_basin_volumes_Å3": {"Pd": 16.0, "Ag": 16.0, "Sb": 16.7}}, "structure": {"cell": {"a": 4.12, "c": 15.175}, "sites": [["Pd", "2a", 0, 0, 0], ["Pd", "8g", 0, 0.5, 0.1223], ["Ag", "4e", 0, 0, 0.2493], ["Sb", "2b", 0, 0, 0.5]], "relaxed_in": "r²SCAN", "starting_structure": "a calculated one from the Alexandria database"}, "ground_state": {"method": "r²SCAN", "program": "our DFT code", "energy_above_hull_meV_per_atom": 5, "magnetic_order": "none"}, "run_times": {"this_property": ["Our DFT code, r²SCAN single point with Bader charges (8 atoms, 800 k-points): 23 s on 4 vCPUs (AMD EPYC)."]}}